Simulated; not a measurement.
{"formula": "Cs2Cu3IrF12", "space_group": "R-3m", "property": "a calculation that gave no result", "of": {"calculation": "magnetocrystalline anisotropy", "settings": {"functional": "r2SCAN", "self-consistent": false}}, "method": {"name": "magnetocrystalline anisotropy, for the crystal as relaxed in r²SCAN+U (U = 3 eV on Cu)", "program": "dft"}, "notes": ["The remaining notes are on the crystal's structure and ground state.", "The magnetic orders were compared without spin–orbit coupling, which is strong on Ir, and can change which is lowest.", "r²SCAN+U can choose the wrong magnetic order, or give one to a crystal that really has none.", "Where Cu is beyond divalent, the gap and the moments can be false: r²SCAN with a U gave both to LaCuO₃, whose films are paramagnetic metals (Wang et al., arXiv:2504.07369, 2025)."], "caution": "The crystal's structure or ground state is in some doubt; see the notes after the results.", "structure": {"cell": {"a": 7.106, "c": 19.969}, "sites": [["Cs", "6c", 0, 0, 0.3909], ["Cu", "9d", 0.5, 0, 0.5], ["Ir", "3a", 0, 0, 0], ["F", "18h", 0.1301, 0.8699, 0.1845], ["F", "18h", 0.133, 0.867, 0.9473]], "relaxed_in": "r²SCAN+U (U = 3 eV on Cu)", "starting_structure": "a guess, made by putting other elements into another crystal's structure, and relaxing or resizing it with learned potentials"}, "ground_state": {"method": "r²SCAN+U", "program": "dft", "energy_above_hull_meV_per_atom": 2, "magnetic_order": "ferrimagnetic", "kind_of_order_is_decided_in_this_method": false}, "notes_on_the_results": {"notes": ["The anisotropy is not settled, since second variation couldn't be solved, and self-consistent runs alone aren't made for an order of so low a symmetry. The finest k-mesh has 60 points, with a smearing of 0.05 eV.", "The remaining notes are on the crystal's structure and ground state.", "The magnetic order is undecided, since the lowest states are too close to rank with confidence.", "In its magnetic order, a distortion strains the crystal by up to 0.3% and shifts atoms by up to 0.05 Å, which is averaged out in the structure that is given.", "The crystal has moments on Ir, which has no U, and in our tests on such compounds the gap in r²SCAN+U was typically a third of HSE06's."]}, "run_times": {"this_calculation": ["r²SCAN single point with force-theorem magnetic anisotropy, stopped by an error (18 atoms, 60 k-points, spin-polarised): 34 s on 16 vCPUs (AMD EPYC).", "r²SCAN single point (18 atoms, 60 k-points, spin-polarised): 37 s on 16 vCPUs (Intel Xeon).", "pymatgen, Ewald sums of magnetic dipoles: 1 s on 4 vCPUs (AMD EPYC).", "Together these used 19 vCPU-minutes."]}}